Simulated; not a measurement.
{"formula": "Sn8O5(PO4)2", "space_group": "C2/m", "property": "band gap under pressure", "method": {"name": "r²SCAN, from cells of slightly less and more volume with the shape and atoms relaxed, at 0 K", "program": "dft", "known_error": "In our tests of r²SCAN on nine mostly stiff crystals without moments, the gap's dE/d ln V was on average 1.0 eV from the measured one and its dE/dP 7 meV per GPa, though a soft crystal's error per GPa can be many times that."}, "notes": ["The slopes leave out spin–orbit coupling, which can change them.", "The remaining notes are on the crystal's structure and ground state.", "The gap in r²SCAN is typically 20 to 30% too narrow, by our tests."], "caution": "Some of these results are doubtful; see the notes after them.", "values": {"gap_slope_with_pressure_meV_per_GPa": 41.1, "gap_slope_with_log_volume_eV": -1.11, "least_direct_gap_slope_with_log_volume_eV": 0.08, "hydrostatic_bulk_modulus_GPa": 26.9}, "structure": {"cell": {"a": 10.56, "b": 9.958, "c": 14.407, "beta": 97.16}, "sites": [["Sn", "4i", 0.0617, 0, 0.176], ["Sn", "4i", 0.2713, 0, 0.01], ["Sn", "4i", 0.3088, 0, 0.4131], ["Sn", "4i", 0.4065, 0, 0.7864], ["Sn", "8j", 0.0825, 0.258, 0.3994], ["Sn", "8j", 0.1858, 0.2798, 0.7841], ["P", "4g", 0, 0.2534, 0], ["P", "4i", 0.1465, 0, 0.6041], ["O", "4i", 0.148, 0, 0.4967], ["O", "4i", 0.2632, 0, 0.1605], ["O", "4i", 0.2868, 0, 0.651], ["O", "8j", 0.0081, 0.3516, 0.7231], ["O", "8j", 0.0891, 0.3436, 0.9494], ["O", "8j", 0.0811, 0.127, 0.6356], ["O", "8j", 0.0793, 0.1644, 0.0729], ["O", "8j", 0.2067, 0.1447, 0.3247]], "relaxed_in": "r²SCAN", "starting_structure": "a calculated one from the Materials Project"}, "ground_state": {"method": "r²SCAN", "program": "dft", "energy_above_hull_meV_per_atom": 28, "band_gap_eV": 2.28, "band_gap_with_spin_orbit_eV": 2.27, "magnetic_order": "none"}, "notes_on_the_results": {"notes": ["With 2% less and more volume (steps of 0.02 in ln V), and the shape and atoms relaxed, the pressure changes by +0.57 and −0.50 GPa, which is a bulk modulus of 26.9 GPa. Each 1% of volume changes a by 0.26%, b by 0.14% and c by 0.57%, and the angles too.", "The r²SCAN gap changes by +23 meV when squeezed and by −21 meV when stretched, so dE/d ln V is −1.11 eV and dE/dP is 41.1 meV per GPa.", "The least direct gap changes by −4 meV when squeezed and by −1 meV when stretched, so its dE/d ln V is 0.08 eV and its dE/dP is −3.0 meV per GPa. The two sides differ, so that slope is rough.", "A slope of under 1 eV in the volume is within the method's error, so even its sign is unsure."]}, "run_times": {"this_property": ["r²SCAN relaxation in a fixed cell, 9 runs (46 atoms, 50 k-points): from 59 s (4 steps) to 2.2 min (8 steps) on 16 vCPUs (Intel Xeon), summing to 15 min.", "r²SCAN single point with band energies, 3 runs (46 atoms, 16 k-points, bands at 27 k-points): 20 to 63 s each on 16 vCPUs (Intel Xeon), summing to 2.0 min.", "Together these used 4.4 vCPU-hours."]}}